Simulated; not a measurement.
{"step": "CH3CH2CH2* → CH3CH2CH* + H*", "face": "D0₂₃-ZrAl₃(110)", "about": "Part of a network of reactions for the thermal atomic layer deposition of ZrAl3 on itself. The slab was cut from the crystal at rev-vdW-DF2's lattice (a = 4.007, c = 17.296 Å), and is 8.6 Å thick, with its lowest 57% of atoms held and Al outermost. In rev-vdW-DF2 it had the lowest surface energy of 26 endings of 5 low-index faces that aren't polar, each in its smallest cell, at chemical potentials midway between those of the film's equilibria with its two neighbouring solids. In rev-vdW-DF2's tests of this slab with Cl, CO and an adatom, a finer k-mesh than the energies' moved an energy of adsorption by up to 0.03 eV (1.9%), a wider cell (where the site was the same) by 0.01 eV (0.7%), and more held layers by 0.05 eV (3.6%), where the percentages are of those energies' mean size. The film is taken to be this form of the crystal, though it may grow in another, or be amorphous.", "method": "Plane-wave PAW DFT in our DFT code. rev-vdW-DF2 made the structures and vibrations, from starts that learned potentials proposed, and r²SCAN+rVV10, optB88-vdW and RPBE are single points on those structures. optB88-vdW is close kin to rev-vdW-DF2, so their agreement shows little, and RPBE has no dispersion, so it binds large fragments too weakly. A star marks what is adsorbed. Each fragment is alone in its cell on a clean face, where a film that grows is crowded and rough. Energies are electronic, with no zero-point energy unless they say so. The slab is Al66Zr18, with its lowest 48 atoms held, in a cell of 1.47 nm² by 27.5 Å, with a dipole correction. Its k-mesh is 2×2 shifted for structures and 3×3 shifted for energies, which are extrapolated from a Gaussian smearing of 0.2 eV. Each energy had a search for lower electronic states. rev-vdW-DF2's also tested for a magnet, and the other methods have spin only where it found one. Wavenumbers are with the slab held still, so by the reduced mass the stretch of a bond to one of its atoms is too low, by up to about half where that atom is much the lighter. Reactants and products are each at their lowest found, and apart, from runs that aren't among those timed here. Atoms count as bonded within 1.22 times the sum of their covalent radii plus 0.1 Å, and hollows of different stacking aren't told apart.", "search": "The learned potential PET-MAD began 18 scans and 40 guesses with the bonds half made, and refined the lowest, which it also tried at 24 other places. Another learned potential climbed from 32 copies of the lowest tops. DFT tried 4 of the lowest paths, and a lower one may exist. Moves between sites and conformers are taken to be faster than the step. One calculator jumped between all these structures, which is the likely cause of any warning on its trajectory's energy.", "known_errors": ["Against 15 barriers of small molecules on Ru, Rh, Ir and NiAl, derived from measurements (three are those of functionals that match molecular beams, one of them RPBE), the mean absolute error was 0.41 eV (46% of the mean size) in rev-vdW-DF2, 0.50 (55%) in r²SCAN+rVV10, 0.35 (39%) in optB88-vdW and 0.16 (18%) in RPBE. On average rev-vdW-DF2 put the 7 from the gas 0.56 eV (77%) too low, the 5 splittings on the surface 0.29 eV (31%) too low and the 3 recombinations 0.28 eV (22%) too high. In rev-vdW-DF2, 29 differences between them of over 0.2 eV (0.87 on average) were 58% off, and 86% had the right sign. So rev-vdW-DF2 missed our pass mark (0.2 eV and 25%, with differences under 50% off and 85% right in sign). RPBE met it. Trends between faces are barely tested. No measured case had a halogen, a precursor or a large ligand, or was on Mo or a silicide.", "A random 162 steps were searched again on PET-MAD alone, about three times as hard and from another seed. In rev-vdW-DF2 its top was over 0.1 eV lower (about 14% of a typical barrier) in 24, and that much higher in 11. Only 10 of the lower ones were converged saddles that lead to the products, and those were at most 0.5 eV lower.", "As a test of the program alone, VASP made r²SCAN+rVV10 single points on the same structures for 1099 steps of smaller fragments without spin. Its barriers differed from our DFT code's by a mean 0.004 eV (0.6% of their mean size), and by at most 0.03."], "outcome": "The top is a saddle that was converged on DFT's forces, with a negative curvature along its mode. DFT relaxations from its two sides gave the structures before and after it. Those could stop at 0.05 eV/Å, so either may be a shelf and no true minimum.", "top_above_the_reactants_eV": {"rev-vdW-DF2": 1.27, "r²SCAN+rVV10": 1.29, "optB88-vdW": 1.35, "RPBE": 1.41, "range": "0.14 eV, 11% of their mean size (0.08 eV without RPBE)"}, "reaction_energy_eV": {"rev-vdW-DF2": -0.14, "r²SCAN+rVV10": -0.16, "optB88-vdW": -0.14, "RPBE": -0.04, "range": "0.12 eV, 100% of their mean size (0.02 eV without RPBE)", "signs": "agree"}, "rates": {"about": "By transition-state theory, at kT/h over the highest in free energy of the top and the two sides, with no tunnelling, diffusion or count of equivalent paths. Where two fragments meet, a constant is per site, and is to be multiplied by both coverages. The adsorbate's atoms vibrate harmonically on a rigid slab, with imaginary modes and those under 50 cm⁻¹ raised to that, which understates the entropy of what is loosely bound.", "°C": [200, 300, 400], "forward": {"rev-vdW-DF2_zero_point_change_to_the_top_eV": -0.16, "rev-vdW-DF2_prefactor_over_the_top_at_300_°C_per_s": "3.1e+12", "log10_rate_constant_per_s": {"rev-vdW-DF2": [0.6, 2.7, 4.2], "r²SCAN+rVV10": [0.4, 2.6, 4.1], "optB88-vdW": [-0.2, 2.0, 3.6], "RPBE": [-0.9, 1.5, 3.2], "range": [1.5, 1.2, 1.0], "range_without_RPBE": [0.8, 0.7, 0.6]}}, "backward": {"rev-vdW-DF2_zero_point_change_to_the_top_eV": -0.03, "rev-vdW-DF2_prefactor_over_the_top_at_300_°C_per_s": "1.3e+13", "log10_rate_constant_per_s": {"rev-vdW-DF2": [-1.7, 0.9, 2.8], "r²SCAN+rVV10": [-2.0, 0.7, 2.6], "optB88-vdW": [-2.5, 0.3, 2.2], "RPBE": [-2.1, 0.6, 2.5], "range": [0.8, 0.6, 0.6], "range_without_RPBE": [0.8, 0.6, 0.6]}}}, "in_rev-vdW-DF2": {"apart": {"CH3CH2CH2*": "C to 1 Al", "CH3CH2CH*": "C to 2 Al", "H*": "H to 2 Al"}, "along_the_path": {"before": {"eV_against_the_top_on_the_structures_mesh": -1.27, "parting_C1–H3_Å": 1.11, "bonded": "C to 1 Al"}, "top": {"eV_against_the_top_on_the_structures_mesh": 0.0, "parting_C1–H3_Å": 1.65, "bonded": "C to 2 Al; H to 1 Al"}, "after": {"eV_against_the_top_on_the_structures_mesh": -1.31, "parting_C1–H3_Å": 2.63, "bonded": "C to 2 Al; H to 2 Al and 1 Zr"}}, "at_the_top": {"bonds_to_the_slab_Å": {"C1–Al(s)": [2.07, 2.12], "H3–Al(s)": [1.7]}, "own_bonds_Å": {"C1–C4": 1.53, "C4–C7": 1.53}, "bader_charge_e": -1.43, "bader_charges_e": {"C1": -1.08, "C4": 0.06, "C7": 0.01}, "work_function_eV": {"clean": 4.21, "with_it": 4.05}, "largest_move_of_a_slab_atom_Å": 0.21, "wavenumbers_cm-1": "1229i 61 72 109 155 236 321 344 486 516 754 857 886 1016 1039 1049 1181 1241 1299 1359 1419 1438 1441 1523 2881 2893 2912 2921 2977 3005", "structure_Å": "C1 0.00 0.00 1.47; H2 -0.55 0.95 1.64; H3 -1.49 -0.20 0.78; C4 0.33 -0.64 2.82; H5 -0.59 -1.04 3.28; H6 0.67 0.17 3.50; C7 1.40 -1.73 2.79; H8 2.34 -1.36 2.36; H9 1.08 -2.59 2.17; H10 1.60 -2.11 3.80; Al(s) -0.59 -1.44 0.03; Al(s) 1.37 0.74 0.10"}}, "run_times": ["a search for a fragment's poses with the learned potential PET-MAD (94 atoms): 414 s on 16 vCPUs (AMD EPYC).", "a search for a step's saddles with the learned potential PET-MAD (94 atoms): 1,594 s on 16 vCPUs (AMD EPYC).", "rev-vdW-DF2 search for a saddle and its ends in our DFT code, with the learned potential PET-MAD choosing the steps, 2 runs (94 atoms): 440 to 937 s each on 16 vCPUs (Intel Xeon).", "rev-vdW-DF2 relaxation of a slab in our DFT code (84 atoms): 34 s on 16 vCPUs (Intel Xeon).", "rev-vdW-DF2 single point on a slab in our DFT code, with a search for lower electronic states, 3 runs (84 to 94 atoms): 20 to 343 s each on 16 vCPUs (AMD EPYC).", "r²SCAN+rVV10 single point on a slab in our DFT code, with a search for lower electronic states, 2 runs (84 to 94 atoms): 112 to 274 s each on 16 vCPUs (AMD EPYC, Intel Xeon).", "optB88-vdW single point on a slab in our DFT code, with a search for lower electronic states, 2 runs (84 to 94 atoms): 43 to 71 s each on 16 vCPUs (AMD EPYC).", "RPBE single point on a slab in our DFT code, with a search for lower electronic states, 2 runs (84 to 94 atoms): 30 to 130 s each on 16 vCPUs (AMD EPYC, Intel Xeon).", "searches for saddles and their ends with a learned potential, and not DFT (94 atoms): 24 s on one shared H100.", "rev-vdW-DF2 force constants of an adsorbate by finite differences in our DFT code, 2 runs (94 atoms): 356 to 1,135 s each on 16 vCPUs (AMD EPYC)."]}